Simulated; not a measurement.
{"formula": "PbO2", "space_group": "Pbcn", "property": "lattice thermal conductivity", "of": {"temperature_K": 600}, "method": {"name": "the phonons' Boltzmann equation with three-phonon, four-phonon and isotope scattering but none by electrons, and wave-like tunnelling between branches, on forces from r²SCAN", "program": "The DFT code, phono3py 4.13 and FourPhonon 1.3, with our own scripts for the force constants", "known_error": "In our test of r²SCAN near 300 K on 7 crystals with such strongly damped phonons, it was typically a factor of 1.4 from the measured value, and mostly too low. None of those was a metal or a magnet, or held hydrogen."}, "notes": ["The conductivity is a mean over directions, for the perfect lattice as it is at 0 K, whether or not that survives to this temperature.", "The force constants were fitted to the forces in 118 randomly displaced supercells, without the long-range forces of Born charges, which need a gap.", "In r²SCAN the crystal has no gap, or one of under 0.1 eV. Heat that electrons carry, which is most of a good metal's, is left out, and so is their scattering of phonons. In our test, InAs, InSb and black phosphorus, whose calculated gaps are under 0.1 eV, came within 13% of their measured conductivities. Cu, TiC and θ-TaN came within 15% of the lattice's part in published calculations that have that scattering, but W was 4 times as high. Al was about 2 to 3.5 times as high as published even without it. TiN, HfN, TaC and NbC, which were checked for their high values, were 4 to 9 times as high as published lattice parts.", "The strongest bonds set the cubic forces' share, which says little of a loosely held atom.", "The carriers' medians are weighted by the heat that each mode carries, and that of the free path needn't be the product of the other two. These medians follow whichever modes still carry the heat, so more scattering can raise them.", "Branches are counted from the lowest at each wavevector.", "The phonons' mesh has 729 wavevectors, and a listed mode's share of the heat is that of all its equivalent wavevectors together. The modes nearest Γ also stand for the longer waves that the mesh misses, so their shares, and those of the lowest frequencies, depend on the mesh.", "Tunnelling between branches is in the conductivity, and is left out of the shares of the heat and of the medians. Tunnelling isn't calculated again for any figure in grains, with one isotope or without four-phonon scattering.", "The grains' walls are taken to scatter every phonon.", "The heat capacity and the diffusivity too are the vibrations' alone.", "The supercells' electrons are smeared by 0.2 eV, which weakens any anomaly that comes from the Fermi surface.", "Wavevectors q are in the reciprocal axes of the conventional cell.", "The vibrations are calculated without spin–orbit coupling, which can shift them with such heavy atoms."], "caution": "Some of these results are doubtful; see the notes after them.", "values": {"conductivity_W_per_m_K": 4.2, "conductivity_by_axis_W_per_m_K": {"a": 4.8, "b": 3.2, "c": 4.4}, "isotopically_pure_conductivity_W_per_m_K": 4.2, "conductivity_in_100_nm_grains_W_per_m_K": 3.2, "lattice_thermal_diffusivity_mm2_per_s": 1.5, "isochoric_heat_capacity_MJ_per_m3_K": 2.86, "heat_carriers": {"median_free_path_nm": 18, "median_speed_km_per_s": 2.1, "median_lifetime_ps": 7.8, "percent_of_heat_capacity_that_carries_half_the_heat": 1.5}, "frequency_below_which_heat_is_carried_cm-1": {"50%": 52, "90%": 208}, "percent_of_heat_by_frequency_cm-1": {"0 to 50": 47, "50 to 100": 31, "100 to 150": 8, "150 to 200": 3, "200 to 250": 4, "250 to 300": 1, "300 to 350": 0, "350 to 400": 2, "over 400": 5}, "percent_of_heat_by_branch": {"1": 24, "2": 22, "3": 23, "4": 4, "5": 4, "6": 3, "7 to 36": 21}, "modes_that_carry_the_most_heat": [{"branch": 3, "at": "q = (1/9, 0, 0)", "equivalent_wavevectors": 2, "frequency_cm-1": 33, "speed_km_per_s": 4.4, "lifetime_ps": 32, "percent_of_heat": 2.3}, {"branch": 3, "at": "q = (0, 0, 1/9)", "equivalent_wavevectors": 2, "frequency_cm-1": 30, "speed_km_per_s": 4.2, "lifetime_ps": 37, "percent_of_heat": 2.3}, {"branch": 3, "at": "q = (0, 1/9, 0)", "equivalent_wavevectors": 2, "frequency_cm-1": 24, "speed_km_per_s": 3.9, "lifetime_ps": 43, "percent_of_heat": 1.9}, {"branch": 3, "at": "q = (1/9, 1/9, 1/9)", "equivalent_wavevectors": 8, "frequency_cm-1": 52, "speed_km_per_s": 4.0, "lifetime_ps": 11, "percent_of_heat": 1.9}, {"branch": 3, "at": "q = (1/9, 0, 1/9)", "equivalent_wavevectors": 4, "frequency_cm-1": 46, "speed_km_per_s": 4.3, "lifetime_ps": 17, "percent_of_heat": 1.9}, {"branch": 3, "at": "q = (1/9, 1/9, 0)", "equivalent_wavevectors": 4, "frequency_cm-1": 44, "speed_km_per_s": 4.3, "lifetime_ps": 16, "percent_of_heat": 1.7}, {"branch": 2, "at": "q = (0, 0, 1/9)", "equivalent_wavevectors": 2, "frequency_cm-1": 16, "speed_km_per_s": 2.3, "lifetime_ps": 86, "percent_of_heat": 1.6}, {"branch": 1, "at": "q = (0, 1/9, 1/9)", "equivalent_wavevectors": 4, "frequency_cm-1": 21, "speed_km_per_s": 2.2, "lifetime_ps": 54, "percent_of_heat": 1.6}], "heat_capacity_weighted_anharmonic_linewidth_percent_of_frequency": 4.2, "cubic_forces_at_classical_thermal_displacements_percent_of_harmonic": 24, "four_phonon_percent_of_heat_carrying_phonons_scattering": 10, "tunnelling_percent_of_conductivity": 10}, "structure": {"cell": {"a": 5.044, "b": 5.949, "c": 5.479}, "sites": [["Pb", "4c", 0, 0.179, 0.25], ["O", "8d", 0.2325, 0.0958, 0.5722]], "relaxed_in": "r²SCAN", "starting_structure": "a measured one from the Crystallography Open Database"}, "ground_state": {"method": "r²SCAN", "program": "dft", "energy_above_hull_meV_per_atom": 0, "magnetic_order": "none"}, "notes_on_the_results": {"notes": ["The conductivity would be 10% higher without four-phonon scattering, and unchanged in the relaxation-time approximation.", "Our own correction for the longest sound waves, which phono3py's mesh samples poorly, gives 10% of the conductivity.", "At 600 K its phonons are strongly damped. Heat then also shifts their frequencies, which is left out, and can change the value by a third or more.", "A separate calculation of its harmonic spectrum, by frozen waves, found no imaginary mode at its own wavevectors.", "The remaining notes are on the crystal's structure and ground state.", "The ground state's bands, in r²SCAN, touch or overlap only slightly, and that functional can close a real gap."]}, "run_times": {"this_property": ["Drawing of randomly displaced supercells: 1 s on 4 vCPUs (AMD EPYC).", "r²SCAN single point, 122 runs: from 12 s (48 atoms, 20 k-points) to 53 s (60 atoms, 60 k-points) on 16 vCPUs, summing to 53 min.", "phono3py and FourPhonon, phonon Boltzmann transport with three-phonon scattering and randomly sampled four-phonon processes, after a fit of force constants to given forces (12 atoms, 729 three-phonon q-points): 3.6 min on 16 vCPUs (AMD EPYC).", "Together these used 15 vCPU-hours."]}}